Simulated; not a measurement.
{"formula": "CsCdAuS2", "space_group": "Cmme", "property": "the gap in a hybrid that is tuned to an exact condition in this crystal", "method": {"name": "an optimally tuned hybrid, starting from the crystal as relaxed in r²SCAN+rVV10", "program": "Our DFT code; Quantum ESPRESSO 7.5 and the patched development version 8.0dev_s227 for the tuning; Wannier90 4.0.3", "run_in": "an optimally tuned hybrid with spin–orbit coupling", "in_general": "It is a PBE-based variant of Wing et al.'s hybrid (arXiv:2012.03278). Exact exchange has a share 1/ε∞ at long range. At short range it is tuned until removing an electron from a valence Wannier function costs its level's depth. Elements beyond Ni bring spin–orbit coupling. On 16 simple solids' measured cells, ours missed measured gaps by 0.13 eV on average, 0.4 at worst, allowing for omitted zero-point motion. Quantum ESPRESSO gives the energies, Wannier90 the function, pydefect the images' term and our DFT code the bands. Our own scripts find the share and the function's level and spread, and take spin–orbit coupling and off-mesh edges from a simpler hybrid.", "caveats": ["With r²SCAN's permittivity in place of a hybrid's, this version's gaps lay 0.1 eV under the published method's on average in 16 solids, and 0.3 eV under at most."]}, "notes": ["The crystal as relaxed in r²SCAN+rVV10 was calculated, with no atom moved, in a hybrid based on PBE whose share of exact exchange changes smoothly with the distance between electrons, from one value to another, and is half-way at 1.3 Å. That distance, set by a range parameter of 0.2 per bohr, is held fixed. Quantum ESPRESSO and Wannier90 tuned the share, and our DFT code gave the bands.", "None of the solids behind this hybrid's stated error has an element beyond Ba, so its error here may be larger."], "caution": "Some of these results are doubtful; see the notes after them.", "structure": {"cell": {"a": 6.532, "b": 13.949, "c": 6.056}, "sites": [["Cs", "4g", 0, 0.25, 0.2713], ["Cd", "4a", 0.25, 0, 0], ["Au", "4d", 0, 0, 0.5], ["S", "8m", 0, 0.1103, 0.7869]], "relaxed_in": "r²SCAN+rVV10", "starting_structure": "a measured one from the Crystallography Open Database"}, "values": {"band_gap_by_the_optimally_tuned_hybrid_in_eV": 3.48, "excess_of_the_least_direct_gap_over_the_band_gap_by_the_optimally_tuned_hybrid_in_eV": 0.17, "tuned_share_of_exact_exchange_at_short_range_in_%": 27, "spread_of_the_Wannier_function_that_it's_tuned_on_in_Å²": 2.72}, "notes_on_the_results": {"notes": ["At long range the share is 20.5%, the inverse of the electronic permittivity, which by perturbation theory in r²SCAN is 4.87, the mean of the principal values 4.21, 5.10 and 5.31.", "The share at short range was tuned on a Wannier function of the topmost isolated valence bands (11 per formula unit). Of the functions nearest to S, which make up 69% of the levels near the valence top, it had the highest mean level in a first trial. Its centre is at S, and its spread is 2.72 Å². The functions nearest to Au make up 31%, and tuning on one of them could move the gap by a few tenths of an eV or more.", "In exact theory, taking an electron out of the highest filled level costs just that level's depth. A solid's bands are too spread out to show whether a hybrid obeys this, so it is asked of the function. In a cell of 40 atoms, with 0.41 eV added for the hole's periodic images, taking the electron out cost 0.05 eV more than the depth at a share of 24%, and 0.02 eV less than the depth at a share of 28%. A straight line through those gives the tuned share, 27.0%. An error of a tenth in the images' term would move that by 2.2 points.", "Band gap in the tuned hybrid, with spin–orbit coupling: 3.48 eV, indirect, from the zone-boundary point k = (0, 0, 0.5) to the zone-boundary point k = (0, 1, 0). The least direct gap is 3.64 eV, at the zone-boundary point k = (0, 1, 0). Without the coupling the band gap is 3.62 eV. The change that the coupling makes was found on a coarser k-mesh. Here k is in the reciprocal axes of the conventional cell."]}, "run_times": {"this_calculation": ["Our DFT code, r²SCAN DFPT permittivity and Born charges with their ground state (10 atoms, 48 k-points, 48-point k-mesh for the density and further k-points of its own for the field's response): 31 s on 16 vCPUs (AMD EPYC).", "pydefect, image-charge correction: 2 s on 4 vCPUs (Intel Xeon).", "Our DFT code, PBE-based global hybrid single point with band energies, 2 runs (10 atoms): 50 s (36 k-points, bands at 5 k-points) and 1.9 min (3×3×3 k-mesh, bands at 7 k-points) on 16 vCPUs.", "Our DFT code, range-separated hybrid single point, 2 runs (10 atoms): 19 s (3×3×3 k-mesh) and 31 s (36 k-points) on 16 vCPUs (AMD EPYC).", "Our DFT code, r²SCAN+SOC single point with band energies (10 atoms, 24 k-points, with a search for the band edges over many further k-points): 9 s on 16 vCPUs (AMD EPYC).", "Our DFT code, PBE-based global hybrid+SOC single point with band energies (10 atoms, 3×3×3 k-mesh, bands at 2 k-points): 7.3 min on 16 vCPUs (Intel Xeon)."]}}